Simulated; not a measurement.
{"formula": "C12H10F3N3O", "space_group": "P-1", "property": "Bader charges", "method": {"name": "r²SCAN+rVV10, with Bader's analysis of the density", "program": "our DFT code", "known_error": "In our tests on over 100 crystals, our DFT code's and VASP's mean charges of an element differed by 0.01 e in the median, and by about 0.3 e at most, in perchlorates, where our DFT code's match a calculation with all the electrons."}, "notes": ["Sites are numbered by element in the order of the structure's list, and are given only where an element's atoms differ by 0.05 e or more.", "A Bader charge is not an oxidation state: in a salt it's usually smaller, and in an alloy it also counts how the atoms share the space.", "Our own script averages the atoms' charges, and gives any maximum of the density on a bond between two like atoms of a non-metal or metalloid to those atoms.", "The remaining notes are on the crystal's structure and ground state.", "In a crystal of molecules, the gap in r²SCAN+rVV10 was typically 35 to 45% narrower than by G₀W₀ in our tests."], "structure": {"cell": {"a": 6.674, "b": 8.368, "c": 11.253, "alpha": 110.96, "beta": 90.88, "gamma": 103.49}, "sites": [["C", "2i", 0.0106, 0.1964, 0.1338], ["C", "2i", 0.1999, 0.8998, 0.8649], ["C", "2i", 0.2254, 0.3529, 0.4591], ["C", "2i", 0.2358, 0.3261, 0.5737], ["C", "2i", 0.2457, 0.679, 0.1027], ["C", "2i", 0.248, 0.5224, 0.4583], ["C", "2i", 0.2633, 0.8309, 0.2283], ["C", "2i", 0.2709, 0.4736, 0.6863], ["C", "2i", 0.2835, 0.67, 0.5718], ["C", "2i", 0.2957, 0.4848, 0.8194], ["C", "2i", 0.2966, 0.6437, 0.6861], ["C", "2i", 0.3443, 0.7757, 0.8212], ["H", "2i", 0.0892, 0.6497, 0.0567], ["H", "2i", 0.2012, 0.2417, 0.3691], ["H", "2i", 0.2013, 0.9768, 0.8041], ["H", "2i", 0.2188, 0.1953, 0.5762], ["H", "2i", 0.2384, 0.5388, 0.3674], ["H", "2i", 0.2571, 0.995, 0.9619], ["H", "2i", 0.2639, 0.5639, 0.1222], ["H", "2i", 0.3028, 0.8011, 0.5695], ["H", "2i", 0.5025, 0.8598, 0.8374], ["H", "2i", 0.4696, 0.3029, 0.9622], ["O", "2i", 0.2882, 0.3664, 0.8608], ["N", "2i", 0.1768, 0.2734, 0.1305], ["N", "2i", 0.3299, 0.661, 0.8938], ["N", "2i", 0.3988, 0.7337, 0.0239], ["F", "2i", 0.1467, 0.7816, 0.3116], ["F", "2i", 0.2002, 0.9656, 0.2134], ["F", "2i", 0.4595, 0.8999, 0.286]], "relaxed_in": "r²SCAN+rVV10", "starting_structure": "a measured one from the Crystallography Open Database"}, "values": {"mean_charges_e": {"C": 0.41, "H": 0.12, "O": -1.25, "N": -0.97, "F": -0.69}, "charges_of_unlike_sites_e": {"C1": 0.95, "C2": 0.09, "C3": -0.02, "C4": 0.0, "C5": 0.37, "C6": -0.01, "C7": 1.82, "C8": -0.03, "C9": -0.01, "C10": 1.47, "C11": -0.05, "C12": 0.39, "H1": 0.09, "H2": 0.06, "H3": 0.11, "H4": 0.07, "H5": 0.07, "H6": 0.11, "H7": 0.1, "H8": 0.06, "H9": 0.09, "H10": 0.47, "N1": -1.31, "N2": -0.87, "N3": -0.72}, "mean_basin_volumes_Å3": {"C": 8.7, "H": 5.9, "O": 18.4, "N": 14.2, "F": 15.1}}, "ground_state": {"method": "r²SCAN+rVV10", "program": "our DFT code", "energy_above_hull_meV_per_atom": 321, "magnetic_order": "none"}, "notes_on_the_results": {"notes": ["The basins leave out 5% of the cell, where the density is under 0.001 electrons per bohr³.", "The remaining notes are on the crystal's structure and ground state.", "Its volume ends 6% smaller than in the measured structure from which it began. The calculation leaves out thermal and zero-point expansion."]}, "run_times": {"this_property": ["Our DFT code, r²SCAN+rVV10 single point with Bader charges (58 atoms, 72 k-points): 28 s on 16 vCPUs (AMD EPYC)."]}}